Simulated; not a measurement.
{"formula": "Nb2O5", "space_group": "C2/c", "property": "point defect", "of": {"defect": "C on Nb's site"}, "method": {"name": "DD-RSH-CAM supercell at one k-point, with the atoms relaxed from where r²SCAN left them after a search in PBEsol, and corrected for its size, with r²SCAN's changes of energy in a larger supercell of 168 atoms", "program": "VASP 6.6.1, with our DFT code for the band gap and the permittivities, and pydefect 0.10.1 for the correction", "known_error": "This sort of defect wasn't checked systematically, but donors' levels deeper than 0.1 eV were 0.4 eV from measured ones on average, and anion vacancies' 0.2 eV; those tests had no larger supercell and no relaxation in the hybrid. This method failed a later check on impurities of many sorts, though it would have passed without the cases in Ge. It missed 6 of 24 measured levels, and we allowed at most a fifth. With each missed one put at a band edge, it was off by 19% of the gap on average, and a guess of mid-gap by 28%. That leaves out 82 more, which it hadn't settled or hadn't been run for. Of the 17 in hosts other than Ge it missed 3, and was off by 14%, against that guess's 25%."}, "notes": ["Charges from +3 to −1 were calculated, in a supercell of 70 atoms whose images lie 9.7 Å apart. There, at one mean-value k-point, away from Γ, VASP relaxed 56 defect structures with PBEsol, and then, with r²SCAN, the best at each charge that the defect held. A relaxation stops, often at its first step in the second functional, once it is predicted to gain under 4 meV more in the first or 8 meV in the second, and that gain is counted. One that runs out of steps may have up to 50 meV left. The size correction (after Kumagai and Oba) uses a static permittivity of 17 to 58 by axis.", "Each charge's spin was chosen at a k-point that splits degenerate levels, and in PBEsol unless another came close there, so a higher one may be the true one. Only the nearest neighbours are listed, so longer bonds may be left out.", "The remaining notes are on the crystal's structure and ground state.", "In a wide-gap oxide of Ti, V, Nb, Ta, Mo or W, the gap in r²SCAN is typically 0 to 15% below the measured edge of absorption, by our tests."], "structure": {"cell": {"a": 12.795, "b": 4.893, "c": 5.579, "beta": 104.56}, "sites": [["Nb", "8f", 0.1403, 0.2423, 0.251], ["O", "4e", 0, 0.1058, 0.25], ["O", "8f", 0.1099, 0.4453, 0.9733], ["O", "8f", 0.2055, 0.07, 0.6281]], "relaxed_in": "r²SCAN", "starting_structure": "a measured one from the Crystallography Open Database"}, "values": {"host_band_gap_eV": 4.9, "stable_charges": [3, -1], "further_charges_may_be_stable": true, "transition_levels": [{"charges": "+3/-1", "above_valence_band_eV": 2.58, "below_conduction_band_eV": 2.33}]}, "ground_state": {"method": "r²SCAN", "program": "our DFT code", "energy_above_hull_meV_per_atom": 0, "magnetic_order": "none"}, "notes_on_the_results": {"notes": ["VASP then relaxed the perfect cell and five of the defect's structures in DD-RSH-CAM, on the same lattice. The perfect cell's atoms moved by up to 0.09 Å, which gained 0.52 eV, and the defect's structures were given the same moves beforehand. The valence-band top is the perfect cell's highest level, moved by r²SCAN's step from its k-point to the true top. The gap of 4.90 eV is DD-RSH-CAM's by our DFT code on r²SCAN's structure, plus the 0.04 eV by which relaxing widened it at the cell's k-point. DD-RSH-CAM's share of exact exchange falls from 100% at short range to 18% at long range, which is the inverse of the crystal's electronic permittivity, and is half way between at 0.3 Å. Where a band edge is made of d levels whose shell isn't full, DD-RSH-CAM's gap can be far too wide: by 1 to 3 eV in the monoxides from MnO to NiO (Liu et al., 2020, J. Phys.: Condens. Matter 32, 015502). In our tests it is 0.7 eV too wide in TiO₂, whose shell is empty, and in LiCoO₂, whose cobalt has no moment, it is 6.5 eV where HSE06 gives 4.2.", "With r²SCAN, VASP also relaxed the states that are stable or nearly so in a larger supercell, of 168 atoms whose images lie 12.8 Å apart, and corrected them likewise. That changed their energies by +0.38 eV at +3, +0.15 eV at +2, −0.03 eV at +1, −0.03 eV at 0 and 0.00 eV at −1. DD-RSH-CAM wasn't run in that cell, and its energies at those charges are given the same changes.", "As the Fermi level rises through the gap, the defect's charge goes from +3 to −1. (+3/−1) lies 2.58 eV above the valence-band top and 2.33 eV below the conduction-band bottom. It takes more than one electron at once (negative U), and there the charge +2 lies 0.09 eV higher, +1 lies 0.62 eV higher and 0 lies 0.70 eV higher.", "Counting from the valence-band top, the study from r²SCAN's energies, in HSE06's gap of 4.1 eV, has (+3/−1) at 1.75 eV. That puts (+3/−1) 2.32 eV below HSE06's conduction-band bottom.", "At a charge of −1, it has 3 O at 1.24 to 1.32 Å, where Nb had 5 O at 1.78 to 2.12 Å (of which 2 O are now 2.80 to 3.18 Å away), and lies 1.0 Å off the site. At a charge of +3, with two unpaired electrons and 96% of the atoms' spin on two O, it has 3 O at 1.26 to 1.29 Å, where Nb had 5 O at 1.78 to 2.12 Å (of which 3 O are now 2.61 to 3.07 Å away), and lies 1.6 Å off the site, and one O atom has moved 1.4 Å off its site, and two O have formed a bond of 1.20 Å.", "At a charge of +1 it can rearrange, but the best such structure that was found misses being stable by 0.62 eV where it comes nearest: it has 3 O at 1.25 to 1.33 Å, where Nb had 5 O at 1.78 to 2.12 Å (of which 2 O are now 2.85 to 2.96 Å away), and lies 1.0 Å off the site, and 2 O atoms have moved 0.7 to 0.8 Å off their sites, and two O have formed a bond of 1.39 Å.", "The defect's own relaxation in DD-RSH-CAM gained 0.14 eV at +3, 0.10 eV at +2, 0.08 eV at +1, 0.22 eV at 0 and 0.08 eV at −1.", "The functionals r²SCAN, HSE06 and DD-RSH-CAM agree that this defect can turn positive (a donor level) or negative (an acceptor level), and that it is stable at a charge of +3 and −1. A level counts here however deep it is, and needn't dope the crystal. Further charges may be stable in DD-RSH-CAM. The one level that can be compared is (+3/−1): r²SCAN, HSE06 and DD-RSH-CAM put it 43%, 45% and 53% of the way up their gaps, and differ by 10% of the gap. These results aren't independent: each hybrid starts from r²SCAN's structures and spins and tries no other charge, and r²SCAN takes HSE06's band edges."]}, "run_times": {"this_property": ["Our DFT code, r²SCAN DFPT permittivity and Born charges with their ground state (14 atoms, 60 k-points, further k-points of its own for the field's response): 11 s on 16 vCPUs (AMD EPYC).", "Our DFT code, RPA@r²SCAN dielectric matrix at one q-point with its ground state (14 atoms, 6 k-points, 705 empty bands, 150 eV screening cutoff): 11 s on 16 vCPUs (AMD EPYC).", "Our DFT code, DD-RSH-CAM single point (14 atoms, 36 k-points): 30 s on 16 vCPUs (AMD EPYC).", "Our DFT code, DD-RSH-CAM's screened stand-in single point with band energies (14 atoms, 36 k-points, bands at 7 k-points): 64 s on 16 vCPUs (AMD EPYC).", "Our DFT code, r²SCAN single point (14 atoms, 60 k-points): 4 s on 4 vCPUs (AMD EPYC).", "Our DFT code, HSE06 single point with band energies (14 atoms, 36 k-points, bands at 7 k-points): 54 s on 16 vCPUs (AMD EPYC).", "Our DFT code, r²SCAN single point with band energies (14 atoms, 120 k-points, bands at 4 k-points): 5 s on 4 vCPUs (AMD EPYC).", "Our DFT code, r²SCAN DFPT Γ-point phonons, permittivity and Born charges with their ground state (14 atoms, 60 k-points, further k-points of its own for the field's response): 16 s on 16 vCPUs (AMD EPYC).", "pydefect, finite-size charge corrections, 65 runs: 1 to 3 s each on 4 vCPUs, summing to 2.4 min.", "Its runs, timed or not, include those on the perfect crystal, and the semilocal search for the defect's structures."]}}